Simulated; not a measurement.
{"formula": "ScAl2", "space_group": "Cmmm", "property": "orbital make-up of the electronic states", "method": {"name": "r²SCAN, with Löwdin's projections of the states", "program": "our DFT code", "known_error": "In our tests on 61 crystals, our DFT code and VASP agreed within 0.05 eV on a centre and 1 point on a share nine times in ten, but another choice of orbitals often changes a share by 10 to 60% of itself, and typically moves a centre by 0.1 eV, or by 0.3 for an early metal's d and 0.7 for a metal's p."}, "notes": ["Our DFT code projects the states on free atoms' orbitals, made orthogonal by Löwdin's method, and our own script averages over energy, so counts and shares are approximate.", "A shell's centre is the mean energy of the middle 80% of its filled states, over all its element's atoms, and its marks are the means around their 10% and 90% points. Its count includes its share of the bonds, so a formally empty shell has one too.", "Energies are from the Fermi level, and states are counted down to −17 eV. A shell may have gaps between its marks, so its centre is a mean and needn't be a level. Weight in a distant band can pull a mark far out, and the centre too.", "Densities of states are of both spins, and are converged to about 5%, except beside narrow peaks and in dips. Those at the Fermi level are averaged over about 0.1 eV, so beside a steep edge they take in its tail.", "The rest of the states lies in shells that aren't named, such as most elements' outer s, or in no orbital, as between the atoms. Most metals' empty p shells aren't projected on, so their neighbours' counts and shares take in part of that weight.", "The d shell of Sc is wide enough to take in part of the neighbours' states, so its weight in the filled states and at the Fermi level can be too high."], "structure": {"cell": {"a": 4.129, "b": 12.606, "c": 4.157}, "sites": [["Sc", "4i", 0, 0.3438, 0], ["Al", "2a", 0, 0, 0], ["Al", "2c", 0.5, 0, 0.5], ["Al", "4j", 0, 0.1705, 0.5]], "relaxed_in": "r²SCAN", "starting_structure": "a calculated one from the Alexandria database"}, "values": {"filled_shells": {"Sc 3d": {"electrons_per_atom": 2.1, "centre_eV": -1.69, "lower_mark_eV": -4.7, "upper_mark_eV": -0.3}, "Al 3p": {"electrons_per_atom": 2.2, "centre_eV": -3.06, "lower_mark_eV": -6.9, "upper_mark_eV": -0.7}}, "states_at_the_fermi_level_per_eV_per_atom": 0.46, "mean_states_per_eV_per_atom_in_ranges_from_the_fermi_level": {"−1.5 to 0 eV": 0.54, "−0.3 to 0 eV": 0.47, "0 to 0.3 eV": 0.47, "0 to 1.5 eV": 0.45}, "shares_at_the_fermi_level_percent": {"Sc 3d": 54, "Al 3p": 35, "the rest": 11}, "states_at_the_fermi_level_per_eV_per_atom_of_its_element": {"Sc 3d": 0.74, "Al 3p": 0.24}}, "ground_state": {"method": "r²SCAN", "program": "our DFT code", "energy_above_hull_meV_per_atom": 69, "magnetic_order": "none"}, "notes_on_the_results": {"notes": ["Within 1.5 eV of the Fermi level the density of states, per eV and atom and averaged over about 0.1 eV, is highest (0.68) at −1.35 eV. Within 1.5 eV of the Fermi level it is lowest (0.34) at +0.65 eV.", "The remaining notes are on the crystal's structure and ground state.", "The crystal lies 69 meV per atom above another structure of this formula, one from the Materials Project in space group Fd-3m."]}, "run_times": {"this_property": ["Our DFT code, r²SCAN single point with density of states (6 atoms, 9×9×9 k-mesh, 4,624-point k-mesh for the density of states): 16 s on 16 vCPUs (Intel Xeon)."]}}